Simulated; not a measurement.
{"material": "amorphous As₄₅Ge₂₅Se₃₀", "family": "selector and phase-change alloys", "design": {"base": "As", "second": "Se", "second_percent": 30, "third": "Ge", "third_percent": 25, "fourth": null, "fourth_percent": 0}, "nominal_atomic_percent": {"As": 45.0, "Ge": 25.0, "Se": 30.0}, "method": "One cell of this glass, which learned potentials quenched from the melt and DFT then relaxed. One cell's values scatter about the glass's. The melts were cooled under a load, which was chosen to bring six trial glasses near their measured densities. So fast a quench leaves more disorder than a real glass has, and the composition may really crystallise or unmix. VASP then calculated the cells in r²SCAN+rVV10 at one k-point, without spin. A cell counts as relaxed if no force is over 0.15 eV/Å. A learned potential proposes how the ions follow a strain or a field, and directions in which it slides are pinned. That can leave one cell's modulus a fifth too high. The moduli are Voigt's averages, an upper bound. Neighbours are counted within 0.4 Å of the sum of their covalent radii but not across four-membered rings, and their means are over the atoms. The mean bond length averages each kind of bond's median. The formation energy is from the elements' crystals and molecules, whose runs had their own cutoff and k-meshes, with no correction. The electrons' responses are plain r²SCAN's. The spectrum is of independent electrons on a finer mesh, with the empty bands raised by HSE06's shift. Tauc's line is fitted where α is 100,000 to 400,000 per cm. The index is at 1550 nm, from that spectrum alone. The index leaves out the defects' absorption, below the Tauc gap or under 0.25 eV in r²SCAN. A nearly gapless cell's index can be a fifth from the others'.", "check_against_measurements": {"summary": "Against measurements on chalcogenide films and glasses, this method's mean error, and its root-mean-square error in a change, were: density 3% low and 4% (32 cases, and 1 with no value); Young's modulus 14% low and 20% (32 cases); index 7% high and 11% (18 cases); dielectric constant κ 4% high and 24% (8 cases, and 2 with no value); Tauc gap 22% low and 29% (27 cases). Over amorphous materials of all sorts, they were 1% high and 2% for 50 bond lengths, and 1% high and 13% for 53 coordination numbers. Between like materials the Tauc gap did no better than predicting no change. There were too few cases to judge dielectric constant κ. No formation energy or thermal conductivity was compared.", "properties": {"density": {"bar": "met", "least_change_taken_as_resolved": "10%"}, "Young's modulus": {"bar": "missed, with an error in a change of 20%, against a bar of 13% and 44% for predicting no change", "least_change_taken_as_resolved": "22%"}, "refractive index": {"bar": "missed, with an error in a change of 11%, against a bar of 3.5% and 22% for predicting no change", "least_change_taken_as_resolved": "13%"}, "mean bond length": {"bar": "missed, with an error in a change of 2.7% among films, against a bar of 2% and 22% for predicting no change", "least_change_taken_as_resolved": "4%"}, "mean coordination number": {"bar": "missed, with an error in a change of 13% (15% among films), against a bar of 10% and 69% for predicting no change", "least_change_taken_as_resolved": "17%"}}, "failed": {"Tauc gap, between like materials": "an error in a change of 29%, against a bar of 9% and 24% for predicting no change"}}, "atoms_in_the_cell": {"As": 44, "Ge": 24, "Se": 29}, "density_g_per_cm3": 4.74, "youngs_modulus_gpa": 26.666, "mean_coordination": 2.948, "mean_bond_length_angstrom": 2.451, "formation_energy_ev_per_atom": -0.028, "refractive_index": 3.525, "tauc_gap_ev": 0.904, "bulk_modulus_gpa": 20.747, "shear_modulus_gpa": 10.369, "hse06_gap_between_levels_at_gamma_ev": 1.041, "failures": ["It gave no response to a field. Its Born charges missed their sum rule by over 0.1 e an atom, as a stalled run's can, and it is left out."], "structure_from_the_learned_potential": {"cubic_cell_side_angstrom": 13.686, "positions_angstrom": {"As": [[8.148, 0.585, 1.41], [8.983, 2.735, 0.537], [8.81, 1.87, 10.533], [2.199, 8.393, 9.264], [9.15, 6.282, 0.505], [10.932, 13.511, 12.439], [11.365, 10.864, 10.377], [10.507, 4.073, 4.031], [7.889, 10.597, 4.171], [10.565, 8.774, 9.415], [0.24, 4.109, 5.561], [8.146, 6.949, 5.767], [8.96, 10.327, 6.365], [5.021, 1.245, 12.079], [4.182, 8.345, 12.688], [11.875, 2.695, 5.636], [10.514, 2.242, 12.288], [3.941, 3.984, 6.348], [12.79, 8.029, 8.589], [8.598, 13.324, 11.637], [7.566, 6.784, 8.211], [6.452, 8.567, 4.875], [7.164, 4.284, 8.187], [5.177, 1.996, 5.669], [10.533, 12.254, 6.158], [4.348, 2.023, 9.73], [4.748, 4.304, 8.677], [1.012, 8.194, 11.431], [0.021, 10.523, 11.374], [7.697, 7.868, 1.622], [5.112, 11.119, 10.296], [11.56, 10.973, 1.206], [6.673, 3.074, 4.054], [10.989, 7.83, 13.607], [7.912, 4.403, 5.802], [13.266, 6.451, 10.441], [3.2, 12.421, 9.593], [5.429, 2.911, 0.178], [5.187, 7.41, 8.2], [8.29, 1.102, 3.86], [1.68, 0.29, 6.648], [0.817, 3.539, 3.25], [7.077, 11.036, 7.881], [6.177, 13.197, 7.064]], "Ge": [[10.423, 13.221, 1.14], [8.058, 6.238, 11.983], [11.915, 11.946, 8.211], [3.751, 12.566, 7.196], [2.231, 2.915, 10.529], [4.454, 8.694, 10.208], [11.065, 2.965, 1.828], [10.378, 1.497, 8.656], [12.781, 7.702, 5.128], [3.694, 2.413, 1.805], [11.122, 7.216, 11.221], [4.659, 7.11, 3.792], [13.428, 5.474, 2.138], [5.462, 9.447, 6.9], [3.946, 0.998, 3.778], [6.783, 12.808, 4.627], [1.439, 10.696, 9.385], [12.335, 10.172, 4.744], [4.45, 5.191, 13.234], [1.634, 8.576, 3.066], [2.729, 0.534, 12.762], [1.86, 2.786, 6.858], [6.526, 8.835, 13.338], [4.374, 10.841, 12.626]], "Se": [[10.957, 3.61, 7.681], [0.238, 11.067, 7.311], [3.85, 8.995, 2.417], [9.792, 5.332, 10.65], [10.711, 9.669, 2.975], [12.352, 4.393, 0.338], [6.29, 6.048, 2.257], [3.029, 4.42, 2.941], [2.326, 4.716, 12.063], [3.389, 10.385, 6.219], [1.684, 1.649, 0.87], [8.87, 11.692, 9.972], [6.169, 4.997, 11.381], [6.367, 11.129, 0.22], [4.911, 12.621, 3.187], [2.545, 11.986, 13.568], [11.782, 6.606, 6.95], [1.435, 7.182, 5.003], [9.983, 10.009, 13.325], [1.676, 0.441, 4.277], [12.512, 0.491, 8.79], [9.132, 0.418, 6.947], [11.505, 6.274, 3.448], [0.649, 10.681, 3.413], [7.802, 8.532, 11.329], [0.937, 3.822, 8.784], [0.75, 7.361, 1.177], [12.089, 0.862, 2.262], [1.004, 0.977, 11.21]]}}, "structure_relaxed_by_dft": {"cubic_cell_side_angstrom": 13.693, "positions_angstrom": {"As": [[8.079, 0.542, 1.396], [8.954, 2.708, 0.589], [8.74, 1.828, 10.524], [2.188, 8.558, 9.369], [9.162, 6.194, 0.509], [10.907, 13.537, 12.466], [11.448, 10.838, 10.02], [10.489, 4.002, 4.049], [7.977, 10.669, 4.134], [10.607, 8.708, 9.255], [0.192, 4.148, 5.604], [8.141, 6.939, 5.692], [9.064, 10.348, 6.298], [4.98, 1.226, 12.11], [4.186, 8.306, 12.659], [11.887, 2.663, 5.675], [10.452, 2.266, 12.31], [3.894, 4.107, 6.386], [12.868, 7.979, 8.511], [8.589, 13.284, 11.65], [7.54, 6.859, 8.177], [6.498, 8.667, 4.837], [7.09, 4.348, 8.201], [5.107, 2.044, 5.776], [10.637, 12.275, 5.974], [4.378, 2.06, 9.709], [4.665, 4.43, 8.741], [0.948, 8.436, 11.533], [13.615, 10.791, 11.395], [7.677, 7.767, 1.624], [5.183, 11.17, 10.312], [11.487, 10.932, 1.19], [6.586, 3.063, 4.098], [10.956, 7.787, 13.591], [7.829, 4.424, 5.821], [13.362, 6.586, 10.514], [3.312, 12.57, 9.673], [5.413, 2.818, 0.236], [5.154, 7.477, 8.116], [8.272, 1.137, 3.825], [1.713, 0.356, 6.745], [0.746, 3.532, 3.291], [7.232, 11.13, 7.838], [6.287, 13.318, 7.076]], "Ge": [[10.362, 13.18, 1.172], [8.114, 6.096, 11.967], [12.041, 12.053, 7.983], [3.841, 12.729, 7.255], [2.24, 2.915, 10.525], [4.484, 8.744, 10.191], [11.065, 2.9, 1.869], [10.342, 1.501, 8.654], [12.781, 7.647, 5.127], [3.643, 2.392, 1.849], [11.127, 7.246, 11.193], [4.678, 7.198, 3.808], [13.401, 5.464, 2.153], [5.539, 9.555, 6.902], [3.884, 1.036, 3.865], [6.799, 12.866, 4.642], [1.492, 10.894, 9.429], [12.268, 10.086, 4.71], [4.553, 5.125, 13.207], [1.6, 8.575, 3.024], [2.676, 0.508, 12.796], [1.855, 2.849, 6.89], [6.535, 8.741, 13.342], [4.425, 10.793, 12.609]], "Se": [[10.955, 3.619, 7.717], [0.358, 11.047, 7.281], [3.827, 9.065, 2.424], [9.889, 5.304, 10.592], [10.693, 9.487, 2.903], [12.357, 4.312, 0.359], [6.214, 5.99, 2.271], [2.955, 4.421, 2.995], [2.386, 4.676, 12.097], [3.44, 10.531, 6.322], [1.635, 1.507, 0.978], [9.081, 11.545, 10.053], [6.355, 4.66, 11.421], [6.419, 11.059, 0.22], [4.864, 12.644, 3.288], [2.483, 11.872, 13.416], [11.792, 6.512, 6.953], [1.446, 7.186, 4.975], [9.931, 9.952, 13.28], [1.597, 0.454, 4.37], [12.492, 0.524, 8.824], [9.223, 0.419, 6.858], [11.449, 6.227, 3.469], [0.575, 10.662, 3.425], [7.771, 8.371, 11.315], [0.927, 3.893, 8.826], [0.746, 7.327, 1.14], [12.021, 0.765, 2.353], [0.961, 1.0, 11.233]]}}, "run_times": ["melt and quench on a learned NEP in LAMMPS, and an anneal on PET-MAD-S 1.6, 6 runs (97 to 101 atoms): 1,034 to 1,129 s each on 4 vCPUs (AMD EPYC).", "r²SCAN+rVV10 relaxation in VASP, 6 runs (97 to 101 atoms): 365 to 800 s each on 16 vCPUs (AMD EPYC).", "r²SCAN response to a field in VASP, 2 runs (97 to 101 atoms): 2,022 to 14,289 s each on 16 vCPUs (AMD EPYC).", "r²SCAN+rVV10 elastic constants in VASP, 6 runs (97 to 101 atoms): 551 to 965 s each on 16 vCPUs (AMD EPYC, Intel Xeon).", "HSE06 levels in VASP, 4 runs (97 to 101 atoms): 110 to 212 s each on 16 vCPUs (AMD EPYC, Intel Xeon).", "r²SCAN optical spectrum in VASP, 4 runs (97 to 101 atoms): 431 to 613 s each on 16 vCPUs (AMD EPYC).", "r²SCAN response to a field in VASP, with no result, 2 runs: 74 to 99 s each on 16 vCPUs (AMD EPYC).", "r²SCAN+rVV10 force constants in VASP (101 atoms): 624 s on 16 vCPUs (AMD EPYC)."]}